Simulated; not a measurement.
{"formula": "GaV4Se8", "space_group": "F-43m", "property": "relaxed structure and ground state", "method": {"name": "r²SCAN+D4", "program": "dft", "in_general": "The crystal is relaxed with density functional theory in a plane-wave PAW code, using r²SCAN+D4, with spin. That is r²SCAN, a meta-GGA functional, with the D4 correction for dispersion forces. DFT starts from a learned potential's guess (PET-MAD or PET-OMat) where that lies near the starting structure, and from the starting structure too where the guess goes far. A few collinear magnetic orders are tried wherever a moment survives, and the relaxation keeps the starting symmetry unless such an order lowers it. All this is at 0 K, for perfectly ordered crystals, without zero-point energy, spin–orbit coupling or a Hubbard U. D4 adds an attraction between pairs of atoms, whose strength goes by their elements, their numbers of neighbours and their estimated charges, and a term for triples. For many elements the pairs' strength can change abruptly with the number of neighbours, which put steps of up to 40 meV per atom in the energies of their measured crystals as we scaled the cells. Such steps turned up with Be, Na, Mg, K, Ca, Cr, Mn, Fe, Co, Ni, Rb, Sr, Tc, Ru, Pd, In, Sn, Cs, Ba, Eu, Re, Os, Tl and Pb, though seldom with some of them. Smaller ones, of up to about 7 meV per atom, also turned up with some of the other elements, most often Mo and W.", "caveats": ["In our tests, without D4, r²SCAN made most magnetic metals' net moments too large, a few by over half. A weak moment can be several times too large, and even a large one may not be real.", "The ground state's runs didn't search the filling of the open d or f shell, so a state of lower energy, perhaps with a gap, may have been missed."]}, "notes": ["The V ions lie on a symmetry axis with their d level partly filled, and no run started from a Jahn–Teller distortion that alternates from ion to ion. So r²SCAN+D4 could have missed a gap that needs such a distortion, or an order of the orbitals or charges.", "In our tests, without D4, r²SCAN made most magnetic metals' net moments too large, a few by over half. A weak moment can be several times too large, and even a large one may not be real."], "structure": {"cell": {"a": 10.155}, "sites": [["Ga", "4a", 0, 0, 0], ["V", "16e", 0.396, 0.396, 0.396], ["Se", "16e", 0.1366, 0.1366, 0.1366], ["Se", "16e", 0.6313, 0.6313, 0.6313]], "relaxed_in": "r²SCAN+D4", "starting_structure": "a measured one from the Crystallography Open Database", "before_relaxation": {"space_group": "F-43m", "cell": {"a": 10.135}, "sites": [["Ga", "4a", 0, 0, 0], ["V", "16e", 0.3966, 0.3966, 0.3966], ["Se", "16e", 0.1363, 0.1363, 0.1363], ["Se", "16e", 0.6322, 0.6322, 0.6322]]}}, "values": {"volume_Å3_per_atom": 20.14, "density_g_per_cm3": 5.74, "formation_energy_eV_per_atom": -0.932, "band_gap_eV": 0.0, "magnetic_order": "ferromagnetic", "net_spin_moment_μB_per_formula_unit": 5.0, "largest_atomic_spin_moment_μB": 1.27}, "measured": ["Measured at an unlisted temperature: a = 10.135 Å (Haeuseler et al., International Journal of Inorganic Materials 3, 409, 2001; COD 1526225). The relaxed volume is 0.6% larger. In the measured cell, the relaxed fractional coordinates put every atom within 0.02 Å of its measured place."], "notes_on_the_results": {"notes": ["Relaxed GaV₄Se₈: space group F-43m, 13 atoms in the primitive cell, 20.14 Å³ per atom, 5.74 g/cm³", "Neighbours: Ga has 4 Se at 2.40 Å [GaSe₄ tetrahedron]. V has 6 Se (3 at 2.42 and 3 at 2.68 Å) and 3 V at 2.99 Å [VSe₆ octahedron, uneven bonds, angles 75 to 102°]. Se1 has 1 Ga at 2.40 Å and 3 V at 2.68 Å. Se2 has 3 V at 2.42 Å.", "Formation energy: −0.932 eV per atom, from α-Ga (space group Cmce), bcc V (space group Im-3m) and trigonal Se (space group P3_121).", "Magnetism: ferromagnetic, with a net moment of 5.00 μB per formula unit (μ₀M = 0.223 T). The moments within atomic spheres, whose radii are about 0.4 of each atom's shortest bond and so grow with it, are V 1.27, Se1 −0.06, Se2 −0.12 μB.", "This is the lowest state found from six collinear starts. On the structure relaxed from parallel spins, rougher runs with fewer k-points give the states these energies in meV per V, by the share of V–V pairs that are opposed: parallel, 0; none at 2.99 Å, 2/3 at 4.19 Å and 2/3 at 6.25 Å, +11.9; 2/3 at 2.99 Å, none at 4.19 Å and 2/3 at 6.25 Å, +106; 2/3 at 2.99 Å, 2/3 at 4.19 Å and 2/3 at 6.25 Å, +119. With the full k-points, and relaxed only where that promised a gain, the best other state lies 11.8 meV per V higher. The list leaves out further states, from +122 up.", "Band gap (r²SCAN+D4): none, or under 0.05 eV, as the valence and conduction bands touch or nearly do. They are at most 0.02 eV apart, and the search goes no further. The density of states at the Fermi level, averaged over about 0.1 eV, is 0.05 per eV per atom. Its spin polarisation is 96%, in favour of the minority spin. It is a half-metal: the majority spin has a gap of 1.06 eV, with the Fermi level 0.84 eV above the gap's lower edge."]}, "run_times": {"this_calculation": ["r²SCAN+D4 single point, 5 runs (13 atoms): from 12 s (5×5×5 k-mesh, light settings) to 37 s (7×7×7 k-mesh, spin-polarised) on 4 vCPUs (AMD EPYC), summing to 1.7 min.", "r²SCAN+D4 single point, 6 runs (spin-polarised): from 15 s (26 atoms, 64 k-points, light settings) to 66 s (26 atoms, 192 k-points) on 16 vCPUs, summing to 3.2 min.", "r²SCAN+D4 relaxation, 2 runs (spin-polarised): 28 s (13 atoms, 6×6×6 k-mesh, 5 steps) and 1.8 min (26 atoms, 72 k-points, 10 steps) on 16 vCPUs.", "r²SCAN+D4 single point (13 atoms, 5×5×5 k-mesh, spin-polarised, light settings): 52 s on 4 vCPUs (AMD EPYC).", "r²SCAN+D4 single point with band energies, 5 runs (13 atoms, 432 k-points, spin-polarised): from 10 s (bands at 11 k-points) to 80 s (bands at 110 k-points) on 16 vCPUs, summing to 3.1 min.", "Together these used 2.4 vCPU-hours."]}}